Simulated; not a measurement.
{"material": "amorphous Ti₀.₉Hf₀.₁O₁.₄₅N₀.₃₆ on 4H-SiC", "family": "amorphous insulators on GaN and silicon carbide", "design": {"channel": "4H-SiC", "host": "Ti", "guest": "Hf", "share": 0.1, "nitrogen": 0.2}, "what": "one periodic stack of amorphous Ti₀.₉Hf₀.₁O₁.₄₅N₀.₃₆ and 4H-SiC(0001), with two interfaces", "formula": "Hf4Ti34C120H24N16O64Si120", "method": "Quenched from the melt with the learned potential PET-MAD, and partly relaxed in r²SCAN with the channel's inner planes held. The barriers use this stack's line-up, HSE06 edges for the channel, and dielectric-dependent PBE0 edges for the vibrating glass. The channel is two mirrored halves, whose backs are capped with hydrogen and face each other across a gap.", "check_against_measurements": {"summary": "Barriers for holes were compared with 18 photoemission values from three groups, mostly of simple oxides on GaN. A change of insulator within one group's values was 0.63 eV off, against 1.03 eV for predicting no change, but among the metal oxides alone it was hardly better than predicting no change. Barriers for electrons failed the same check (1.6 eV off, no better than no change), and oxynitrides, the interface's own dipole and the other properties are unchecked.", "properties": {"barrier for holes": {"bar": "missed, with an error in a change of 0.63 eV, where 0.5 was allowed and predicting no change gives 1.03", "least_change_taken_as_resolved": "0.65 eV"}}, "failed": {"barrier for electrons": "an error in a change of 1.63 eV, against a bar of 0.50 and 1.60 for predicting no change"}}, "known_limit": "Against 12 measured cases on GaN and SiC, ten of this method's conduction edges were within about 0.8 eV, as often high as low. MgO's was about 3 eV too low, and that of an oxide of Al and Ti 1.5 eV too high. So a change in the barrier for electrons between insulators was no better than predicting none.", "caveats": ["By our own rule, a cell is partly crystallised if its cations' strongest Bragg peak is over half a perfect crystal's. Glassy ones have 0.15 to 0.4 of it, and some lie between.", "The hybrid's gaps of these glasses can miss those of real films by about 2 eV either way. Silica's is 9.9 eV against a measured 8.9 (Afanas'ev and Stesmans, 2000), and MgO's barriers on GaN are 2.3 eV for holes and 0.1 for electrons, against a measured 1.2 and 2.8 (Supardan and colleagues, 2019)."], "quench_ps": 13.8, "partly_crystallised": false, "strongest_bragg_peak_of_the_cations": 0.241, "barriers_ev": {"electrons": -0.811, "holes": 1.114}, "r2scan_gap_at_one_k_point_ev": 1.59, "largest_force_left_ev_angstrom": 0.583, "structure_from_learned_potential": {"lattice_angstrom": [[9.228, 5.328, 0.0], [-9.228, 5.328, 0.0], [0.0, 0.0, 44.967]], "sites_fractional": [["Si", 0.9986, 0.5003, 0.61], ["Si", 0.1678, 0.8353, 0.6085], ["Si", 0.0004, 0.0049, 0.6097], ["Si", 0.1664, 0.3396, 0.6088], ["Si", 0.3375, 0.6733, 0.6094], ["Si", 0.3329, 0.1736, 0.6098], ["Si", 0.5015, 0.5093, 0.6086], ["Si", 0.6681, 0.8382, 0.6089], ["Si", 0.4998, 0.0042, 0.6111], ["Si", 0.6667, 0.3386, 0.6102], ["Si", 0.837, 0.6693, 0.6097], ["Si", 0.8357, 0.1688, 0.6101], ["C", 0.1667, 0.6665, 0.5956], ["C", 0.334, 0.0062, 0.5958], ["C", 0.167, 0.1714, 0.5955], ["C", 0.3344, 0.5053, 0.5951], ["C", 0.5021, 0.8389, 0.5951], ["C", 0.5003, 0.3388, 0.5958], ["C", 0.6706, 0.6717, 0.5955], ["C", 0.8342, 0.0031, 0.5952], ["C", 0.6679, 0.1709, 0.597], ["C", 0.8339, 0.5019, 0.5954], ["C", 0.001, 0.8372, 0.5957], ["C", 0.9987, 0.3358, 0.5949], ["Si", 0.1665, 0.6661, 0.5536], ["Si", 0.3336, 0.0014, 0.5538], ["Si", 0.1667, 0.1672, 0.5536], ["Si", 0.3334, 0.501, 0.5534], ["Si", 0.5003, 0.8345, 0.5536], ["Si", 0.4999, 0.334, 0.5537], ["Si", 0.6675, 0.6675, 0.5535], ["Si", 0.8334, 0.0006, 0.5535], ["Si", 0.6668, 0.1673, 0.5543], ["Si", 0.8334, 0.5, 0.5536], ["Si", 1.0, 0.834, 0.5537], ["Si", 0.9994, 0.3337, 0.5534], ["C", 0.1667, 0.5, 0.5396], ["C", 0.3333, 0.8333, 0.5396], ["C", 0.1667, 1.0, 0.5396], ["C", 0.3333, 0.3333, 0.5396], ["C", 0.5, 0.6667, 0.5396], ["C", 0.5, 0.1667, 0.5396], ["C", 0.6667, 0.5, 0.5396], ["C", 0.8333, 0.8333, 0.5396], ["C", 0.6667, 1.0, 0.5396], ["C", 0.8333, 0.3333, 0.5396], ["C", 0.0, 0.6667, 0.5396], ["C", 0.0, 0.1667, 0.5396], ["Si", 0.1667, 0.5, 0.4974], ["Si", 0.3333, 0.8333, 0.4974], ["Si", 0.1667, 1.0, 0.4974], ["Si", 0.3333, 0.3333, 0.4974], ["Si", 0.5, 0.6667, 0.4974], ["Si", 0.5, 0.1667, 0.4974], ["Si", 0.6667, 0.5, 0.4974], ["Si", 0.8333, 0.8333, 0.4974], ["Si", 0.6667, 1.0, 0.4974], ["Si", 0.8333, 0.3333, 0.4974], ["Si", 0.0, 0.6667, 0.4974], ["Si", 0.0, 0.1667, 0.4974], ["C", 0.1667, 0.6667, 0.4834], ["C", 0.3333, 0.0, 0.4834], ["C", 0.1667, 0.1667, 0.4834], ["C", 0.3333, 0.5, 0.4834], ["C", 0.5, 0.8333, 0.4834], ["C", 0.5, 0.3333, 0.4834], ["C", 0.6667, 0.6667, 0.4834], ["C", 0.8333, 0.0, 0.4834], ["C", 0.6667, 0.1667, 0.4834], ["C", 0.8333, 0.5, 0.4834], ["C", 0.0, 0.8333, 0.4834], ["C", 0.0, 0.3333, 0.4834], ["Si", 0.1667, 0.6667, 0.4414], ["Si", 0.3333, 0.0, 0.4414], ["Si", 0.1667, 0.1667, 0.4414], ["Si", 0.3333, 0.5, 0.4414], ["Si", 0.5, 0.8333, 0.4414], ["Si", 0.5, 0.3333, 0.4414], ["Si", 0.6667, 0.6667, 0.4414], ["Si", 0.8333, 0.0, 0.4414], ["Si", 0.6667, 0.1667, 0.4414], ["Si", 0.8333, 0.5, 0.4414], ["Si", 0.0, 0.8333, 0.4414], ["Si", 0.0, 0.3333, 0.4414], ["C", 1.0, 0.5, 0.4276], ["C", 0.1667, 0.8333, 0.4276], ["C", 0.0, 0.0, 0.4276], ["C", 0.1667, 0.3333, 0.4276], ["C", 0.3333, 0.6667, 0.4276], ["C", 0.3333, 0.1667, 0.4276], ["C", 0.5, 0.5, 0.4276], ["C", 0.6667, 0.8333, 0.4276], ["C", 0.5, 1.0, 0.4276], ["C", 0.6667, 0.3333, 0.4276], ["C", 0.8333, 0.6667, 0.4276], ["C", 0.8333, 0.1667, 0.4276], ["Si", 1.0, 0.5, 0.3855], ["Si", 0.1667, 0.8333, 0.3855], ["Si", 0.0, 0.0, 0.3855], ["Si", 0.1667, 0.3333, 0.3855], ["Si", 0.3333, 0.6667, 0.3855], ["Si", 0.3333, 0.1667, 0.3855], ["Si", 0.5, 0.5, 0.3855], ["Si", 0.6667, 0.8333, 0.3855], ["Si", 0.5, 1.0, 0.3855], ["Si", 0.6667, 0.3333, 0.3855], ["Si", 0.8333, 0.6667, 0.3855], ["Si", 0.8333, 0.1667, 0.3855], ["C", 0.1667, 0.6667, 0.3714], ["C", 0.3333, 0.0, 0.3714], ["C", 0.1667, 0.1667, 0.3714], ["C", 0.3333, 0.5, 0.3714], ["C", 0.5, 0.8333, 0.3714], ["C", 0.5, 0.3333, 0.3714], ["C", 0.6667, 0.6667, 0.3714], ["C", 0.8333, 0.0, 0.3714], ["C", 0.6667, 0.1667, 0.3714], ["C", 0.8333, 0.5, 0.3714], ["C", 0.0, 0.8333, 0.3714], ["C", 0.0, 0.3333, 0.3714], ["H", 0.1667, 0.6667, 0.3476], ["H", 0.3333, 0.0, 0.3476], ["H", 0.1667, 0.1667, 0.3476], ["H", 0.3333, 0.5, 0.3476], ["H", 0.5, 0.8333, 0.3476], ["H", 0.5, 0.3333, 0.3476], ["H", 0.6667, 0.6667, 0.3476], ["H", 0.8333, 0.0, 0.3476], ["H", 0.6667, 0.1667, 0.3476], ["H", 0.8333, 0.5, 0.3476], ["H", 0.0, 0.8333, 0.3476], ["H", 0.0, 0.3333, 0.3476], ["Si", 0.991, 0.4949, 0.0009], ["Si", 0.1621, 0.8356, 0.9994], ["Si", 0.9947, 0.9986, 0.0005], ["Si", 0.1627, 0.3393, 0.9983], ["Si", 0.3275, 0.666, 0.9984], ["Si", 0.3326, 0.1661, 0.9992], ["Si", 0.4939, 0.4982, 0.9988], ["Si", 0.6635, 0.8315, 0.0004], ["Si", 0.4965, 0.9993, 0.0002], ["Si", 0.6611, 0.3304, 0.0011], ["Si", 0.8256, 0.6667, 0.9998], ["Si", 0.8268, 0.1677, 0.0006], ["C", 0.161, 0.6661, 0.0126], ["C", 0.3295, 0.9991, 0.014], ["C", 0.1647, 0.1693, 0.0117], ["C", 0.3296, 0.5014, 0.0133], ["C", 0.4956, 0.8314, 0.0134], ["C", 0.4957, 0.3333, 0.0138], ["C", 0.6601, 0.6645, 0.0142], ["C", 0.8294, 0.0002, 0.0136], ["C", 0.6611, 0.1648, 0.0153], ["C", 0.8276, 0.4999, 0.0138], ["C", 0.9953, 0.8323, 0.0142], ["C", 0.9961, 0.3318, 0.0146], ["Si", 0.166, 0.6668, 0.0554], ["Si", 0.3328, 1.0, 0.0559], ["Si", 0.1667, 0.1676, 0.0551], ["Si", 0.3328, 0.5005, 0.0555], ["Si", 0.499, 0.8326, 0.0556], ["Si", 0.4991, 0.3333, 0.0558], ["Si", 0.6652, 0.666, 0.056], ["Si", 0.8326, 1.0, 0.0559], ["Si", 0.6656, 0.1662, 0.0565], ["Si", 0.8324, 0.5001, 0.056], ["Si", 0.9993, 0.833, 0.056], ["Si", 0.9998, 0.3331, 0.0561], ["C", 0.1667, 0.5, 0.0699], ["C", 0.3333, 0.8333, 0.0699], ["C", 0.1667, 1.0, 0.0699], ["C", 0.3333, 0.3333, 0.0699], ["C", 0.5, 0.6667, 0.0699], ["C", 0.5, 0.1667, 0.0699], ["C", 0.6667, 0.5, 0.0699], ["C", 0.8333, 0.8333, 0.0699], ["C", 0.6667, 1.0, 0.0699], ["C", 0.8333, 0.3333, 0.0699], ["C", 0.0, 0.6667, 0.0699], ["C", 0.0, 0.1667, 0.0699], ["Si", 0.1667, 0.5, 0.112], ["Si", 0.3333, 0.8333, 0.112], ["Si", 0.1667, 1.0, 0.112], ["Si", 0.3333, 0.3333, 0.112], ["Si", 0.5, 0.6667, 0.112], ["Si", 0.5, 0.1667, 0.112], ["Si", 0.6667, 0.5, 0.112], ["Si", 0.8333, 0.8333, 0.112], ["Si", 0.6667, 1.0, 0.112], ["Si", 0.8333, 0.3333, 0.112], ["Si", 0.0, 0.6667, 0.112], ["Si", 0.0, 0.1667, 0.112], ["C", 0.1667, 0.6667, 0.126], ["C", 0.3333, 0.0, 0.126], ["C", 0.1667, 0.1667, 0.126], ["C", 0.3333, 0.5, 0.126], ["C", 0.5, 0.8333, 0.126], ["C", 0.5, 0.3333, 0.126], ["C", 0.6667, 0.6667, 0.126], ["C", 0.8333, 0.0, 0.126], ["C", 0.6667, 0.1667, 0.126], ["C", 0.8333, 0.5, 0.126], ["C", 0.0, 0.8333, 0.126], ["C", 0.0, 0.3333, 0.126], ["Si", 0.1667, 0.6667, 0.168], ["Si", 0.3333, 0.0, 0.168], ["Si", 0.1667, 0.1667, 0.168], ["Si", 0.3333, 0.5, 0.168], ["Si", 0.5, 0.8333, 0.168], ["Si", 0.5, 0.3333, 0.168], ["Si", 0.6667, 0.6667, 0.168], ["Si", 0.8333, 0.0, 0.168], ["Si", 0.6667, 0.1667, 0.168], ["Si", 0.8333, 0.5, 0.168], ["Si", 0.0, 0.8333, 0.168], ["Si", 0.0, 0.3333, 0.168], ["C", 1.0, 0.5, 0.1819], ["C", 0.1667, 0.8333, 0.1819], ["C", 0.0, 0.0, 0.1819], ["C", 0.1667, 0.3333, 0.1819], ["C", 0.3333, 0.6667, 0.1819], ["C", 0.3333, 0.1667, 0.1819], ["C", 0.5, 0.5, 0.1819], ["C", 0.6667, 0.8333, 0.1819], ["C", 0.5, 1.0, 0.1819], ["C", 0.6667, 0.3333, 0.1819], ["C", 0.8333, 0.6667, 0.1819], ["C", 0.8333, 0.1667, 0.1819], ["Si", 1.0, 0.5, 0.224], ["Si", 0.1667, 0.8333, 0.224], ["Si", 0.0, 0.0, 0.224], ["Si", 0.1667, 0.3333, 0.224], ["Si", 0.3333, 0.6667, 0.224], ["Si", 0.3333, 0.1667, 0.224], ["Si", 0.5, 0.5, 0.224], ["Si", 0.6667, 0.8333, 0.224], ["Si", 0.5, 1.0, 0.224], ["Si", 0.6667, 0.3333, 0.224], ["Si", 0.8333, 0.6667, 0.224], ["Si", 0.8333, 0.1667, 0.224], ["C", 0.1667, 0.6667, 0.238], ["C", 0.3333, 0.0, 0.238], ["C", 0.1667, 0.1667, 0.238], ["C", 0.3333, 0.5, 0.238], ["C", 0.5, 0.8333, 0.238], ["C", 0.5, 0.3333, 0.238], ["C", 0.6667, 0.6667, 0.238], ["C", 0.8333, 0.0, 0.238], ["C", 0.6667, 0.1667, 0.238], ["C", 0.8333, 0.5, 0.238], ["C", 0.0, 0.8333, 0.238], ["C", 0.0, 0.3333, 0.238], ["H", 0.1667, 0.6667, 0.2618], ["H", 0.3333, 0.0, 0.2618], ["H", 0.1667, 0.1667, 0.2618], ["H", 0.3333, 0.5, 0.2618], ["H", 0.5, 0.8333, 0.2618], ["H", 0.5, 0.3333, 0.2618], ["H", 0.6667, 0.6667, 0.2618], ["H", 0.8333, 0.0, 0.2618], ["H", 0.6667, 0.1667, 0.2618], ["H", 0.8333, 0.5, 0.2618], ["H", 0.0, 0.8333, 0.2618], ["H", 0.0, 0.3333, 0.2618], ["O", 0.9905, 0.5264, 0.9124], ["Ti", 0.3321, 0.8635, 0.6679], ["Ti", 0.8351, 0.967, 0.6783], ["Ti", 0.1026, 0.2571, 0.8307], ["N", 0.8744, 0.1346, 0.7039], ["O", 0.2534, 0.9799, 0.6912], ["O", 0.1623, 0.9487, 0.8097], ["O", 0.927, 0.4785, 0.8014], ["O", 0.8151, 0.8521, 0.8151], ["O", 0.9572, 0.7788, 0.9156], ["Ti", 0.1512, 0.0747, 0.675], ["Ti", 0.152, 0.515, 0.939], ["Ti", 0.837, 0.3164, 0.9367], ["O", 0.3484, 0.1604, 0.9626], ["N", 0.9848, 0.9545, 0.7025], ["O", 0.1655, 0.3693, 0.9621], ["O", 0.2763, 0.2766, 0.8063], ["O", 0.1578, 0.3511, 0.6445], ["O", 0.8503, 0.6587, 0.6458], ["Hf", 0.0071, 0.3268, 0.6742], ["N", 0.3212, 0.6694, 0.959], ["O", 0.4302, 0.1232, 0.778], ["O", 0.0664, 0.3099, 0.8637], ["O", 0.7942, 0.4167, 0.865], ["O", 0.8094, 0.674, 0.9642], ["Ti", 0.7701, 0.4436, 0.8261], ["O", 0.7698, 0.0304, 0.8586], ["O", 0.5759, 0.1, 0.7351], ["N", 0.4897, 0.613, 0.8013], ["N", 0.1891, 0.0676, 0.7425], ["N", 0.4831, 0.9941, 0.6487], ["Ti", 0.3225, 0.4564, 0.7833], ["O", 0.8493, 0.3697, 0.6959], ["O", 0.4839, 0.4893, 0.9626], ["O", 0.5184, 0.9067, 0.9057], ["Ti", 0.6438, 0.6408, 0.8268], ["O", 0.423, 0.3786, 0.8977], ["N", 0.13, 0.3192, 0.753], ["Ti", 0.5265, 0.7535, 0.7724], ["O", 0.1725, 0.8226, 0.6441], ["O", 0.9319, 0.253, 0.9147], ["N", 0.6641, 0.7092, 0.7527], ["O", 0.1702, 0.245, 0.6964], ["O", 0.8177, 0.1804, 0.9649], ["O", 0.4094, 0.1316, 0.9044], ["Ti", 0.2673, 0.4113, 0.7206], ["Ti", 0.7652, 0.2105, 0.7205], ["Hf", 0.5792, 0.3436, 0.883], ["O", 0.667, 0.2606, 0.8106], ["O", 0.7852, 0.6111, 0.799], ["Hf", 0.5103, 0.3701, 0.672], ["O", 0.6959, 0.5215, 0.6949], ["O", 0.9775, 0.4734, 0.9646], ["O", 0.7175, 0.4583, 0.7494], ["O", 0.5019, 0.5248, 0.6451], ["O", 0.9064, 0.9927, 0.7635], ["O", 0.931, 0.1901, 0.8077], ["Ti", 0.3657, 0.0827, 0.7336], ["O", 0.4197, 0.4152, 0.7511], ["Ti", 0.4092, 0.4971, 0.925], ["N", 0.617, 0.9612, 0.7922], ["Ti", 0.0164, 0.3713, 0.7767], ["Ti", 0.042, 0.8875, 0.8423], ["N", 0.0013, 0.012, 0.6478], ["Ti", 0.8993, 0.6035, 0.892], ["O", 0.9177, 0.6966, 0.8541], ["N", 0.4979, 0.9976, 0.9615], ["O", 0.6007, 0.7275, 0.8549], ["O", 0.6691, 0.2614, 0.9133], ["O", 0.9819, 0.484, 0.6472], ["N", 0.3462, 0.6226, 0.7547], ["Ti", 0.6008, 0.5258, 0.7332], ["Ti", 0.2576, 0.1, 0.8799], ["O", 0.6559, 0.3146, 0.9648], ["Ti", 0.0936, 0.858, 0.7218], ["Ti", 0.8692, 0.5512, 0.6759], ["Ti", 0.7439, 0.7349, 0.9307], ["O", 0.1284, 0.0933, 0.9105], ["O", 0.0438, 0.5359, 0.7518], ["Ti", 0.5022, 0.1554, 0.9424], ["O", 0.606, 0.4641, 0.842], ["N", 0.2597, 0.8551, 0.7374], ["Ti", 0.0385, 0.1049, 0.7343], ["O", 0.6606, 0.8288, 0.9635], ["O", 0.6585, 0.3536, 0.6468], ["O", 0.0149, 0.6804, 0.6992], ["N", 0.8095, 0.9095, 0.907], ["O", 0.1786, 0.9134, 0.8709], ["N", 0.5544, 0.6861, 0.9156], ["O", 0.1582, 0.8536, 0.9628], ["Ti", 0.8906, 0.5598, 0.7677], ["O", 0.3899, 0.762, 0.6978], ["O", 0.168, 0.491, 0.7027], ["Ti", 0.2357, 0.674, 0.7297], ["Ti", 0.4989, 0.8293, 0.9426], ["Ti", 0.5084, 0.7046, 0.6756], ["Ti", 0.7779, 0.0101, 0.8183], ["Ti", 0.0803, 0.9333, 0.9378], ["O", 0.3996, 0.1824, 0.8479], ["Ti", 0.3207, 0.1315, 0.8097], ["O", 0.333, 0.1948, 0.647], ["O", 0.1631, 0.4397, 0.8063], ["O", 0.6683, 0.8185, 0.6971], ["Ti", 0.6197, 0.132, 0.7787], ["O", 0.3551, 0.691, 0.6458], ["O", 0.8506, 0.1677, 0.6464], ["Hf", 0.9598, 0.1153, 0.8895], ["O", 0.9879, 0.9848, 0.9639], ["O", 0.6697, 0.8383, 0.6454], ["N", 0.0761, 0.0785, 0.8517], ["O", 0.2489, 0.4984, 0.909], ["Ti", 0.6387, 0.8537, 0.8865], ["O", 0.9645, 0.7553, 0.756], ["O", 0.8173, 0.2515, 0.7606], ["Ti", 0.8381, 0.8059, 0.7738], ["O", 0.7147, 0.5462, 0.9052], ["O", 0.4516, 0.2501, 0.7085], ["O", 0.4581, 0.5237, 0.6993]]}, "structure_after_r2scan": {"lattice_angstrom": [[9.228, 5.328, 0.0], [-9.228, 5.328, 0.0], [0.0, 0.0, 44.967]], "sites_fractional": [["Si", 0.9996, 0.4962, 0.6095], ["Si", 0.1686, 0.8377, 0.6092], ["Si", 0.9995, 0.0006, 0.609], ["Si", 0.1682, 0.3352, 0.6086], ["Si", 0.337, 0.6692, 0.609], ["Si", 0.3347, 0.1687, 0.6091], ["Si", 0.5025, 0.5049, 0.609], ["Si", 0.6687, 0.8342, 0.6094], ["Si", 0.5013, 0.9995, 0.6105], ["Si", 0.6683, 0.3351, 0.6097], ["Si", 0.8382, 0.6649, 0.6099], ["Si", 0.8359, 0.1672, 0.6088], ["C", 0.1668, 0.6674, 0.5967], ["C", 0.3358, 0.0028, 0.5954], ["C", 0.168, 0.1675, 0.5954], ["C", 0.3355, 0.5022, 0.5953], ["C", 0.503, 0.8347, 0.5951], ["C", 0.5014, 0.3359, 0.596], ["C", 0.6714, 0.6681, 0.596], ["C", 0.8335, 0.9999, 0.5952], ["C", 0.6676, 0.1678, 0.5965], ["C", 0.835, 0.4987, 0.5953], ["C", 0.0008, 0.8337, 0.5956], ["C", 0.0017, 0.334, 0.5945], ["Si", 0.1664, 0.6666, 0.5539], ["Si", 0.3339, 0.0006, 0.5536], ["Si", 0.1667, 0.1665, 0.5535], ["Si", 0.3337, 0.5005, 0.5534], ["Si", 0.5007, 0.8338, 0.5535], ["Si", 0.5001, 0.3336, 0.5536], ["Si", 0.6677, 0.667, 0.5537], ["Si", 0.8331, 0.9997, 0.5534], ["Si", 0.6665, 0.1667, 0.5539], ["Si", 0.8336, 0.4995, 0.5535], ["Si", 0.9999, 0.8332, 0.5535], ["Si", 0.0001, 0.3336, 0.5531], ["C", 0.1667, 0.5, 0.5396], ["C", 0.3333, 0.8333, 0.5396], ["C", 0.1667, 1.0, 0.5396], ["C", 0.3333, 0.3333, 0.5396], ["C", 0.5, 0.6667, 0.5396], ["C", 0.5, 0.1667, 0.5396], ["C", 0.6667, 0.5, 0.5396], ["C", 0.8333, 0.8333, 0.5396], ["C", 0.6667, 1.0, 0.5396], ["C", 0.8333, 0.3333, 0.5396], ["C", 0.0, 0.6667, 0.5396], ["C", 0.0, 0.1667, 0.5396], ["Si", 0.1667, 0.5, 0.4974], ["Si", 0.3333, 0.8333, 0.4974], ["Si", 0.1667, 1.0, 0.4974], ["Si", 0.3333, 0.3333, 0.4974], ["Si", 0.5, 0.6667, 0.4974], ["Si", 0.5, 0.1667, 0.4974], ["Si", 0.6667, 0.5, 0.4974], ["Si", 0.8333, 0.8333, 0.4974], ["Si", 0.6667, 1.0, 0.4974], ["Si", 0.8333, 0.3333, 0.4974], ["Si", 0.0, 0.6667, 0.4974], ["Si", 0.0, 0.1667, 0.4974], ["C", 0.1667, 0.6667, 0.4834], ["C", 0.3333, 0.0, 0.4834], ["C", 0.1667, 0.1667, 0.4834], ["C", 0.3333, 0.5, 0.4834], ["C", 0.5, 0.8333, 0.4834], ["C", 0.5, 0.3333, 0.4834], ["C", 0.6667, 0.6667, 0.4834], ["C", 0.8333, 0.0, 0.4834], ["C", 0.6667, 0.1667, 0.4834], ["C", 0.8333, 0.5, 0.4834], ["C", 0.0, 0.8333, 0.4834], ["C", 0.0, 0.3333, 0.4834], ["Si", 0.1667, 0.6667, 0.4414], ["Si", 0.3333, 0.0, 0.4414], ["Si", 0.1667, 0.1667, 0.4414], ["Si", 0.3333, 0.5, 0.4414], ["Si", 0.5, 0.8333, 0.4414], ["Si", 0.5, 0.3333, 0.4414], ["Si", 0.6667, 0.6667, 0.4414], ["Si", 0.8333, 0.0, 0.4414], ["Si", 0.6667, 0.1667, 0.4414], ["Si", 0.8333, 0.5, 0.4414], ["Si", 0.0, 0.8333, 0.4414], ["Si", 0.0, 0.3333, 0.4414], ["C", 1.0, 0.5, 0.4276], ["C", 0.1667, 0.8333, 0.4276], ["C", 0.0, 0.0, 0.4276], ["C", 0.1667, 0.3333, 0.4276], ["C", 0.3333, 0.6667, 0.4276], ["C", 0.3333, 0.1667, 0.4276], ["C", 0.5, 0.5, 0.4276], ["C", 0.6667, 0.8333, 0.4276], ["C", 0.5, 1.0, 0.4276], ["C", 0.6667, 0.3333, 0.4276], ["C", 0.8333, 0.6667, 0.4276], ["C", 0.8333, 0.1667, 0.4276], ["Si", 1.0, 0.5, 0.3855], ["Si", 0.1667, 0.8333, 0.3855], ["Si", 0.0, 0.0, 0.3855], ["Si", 0.1667, 0.3333, 0.3855], ["Si", 0.3333, 0.6667, 0.3855], ["Si", 0.3333, 0.1667, 0.3855], ["Si", 0.5, 0.5, 0.3855], ["Si", 0.6667, 0.8333, 0.3855], ["Si", 0.5, 1.0, 0.3855], ["Si", 0.6667, 0.3333, 0.3855], ["Si", 0.8333, 0.6667, 0.3855], ["Si", 0.8333, 0.1667, 0.3855], ["C", 0.1667, 0.6667, 0.3714], ["C", 0.3333, 0.0, 0.3714], ["C", 0.1667, 0.1667, 0.3714], ["C", 0.3333, 0.5, 0.3714], ["C", 0.5, 0.8333, 0.3714], ["C", 0.5, 0.3333, 0.3714], ["C", 0.6667, 0.6667, 0.3714], ["C", 0.8333, 0.0, 0.3714], ["C", 0.6667, 0.1667, 0.3714], ["C", 0.8333, 0.5, 0.3714], ["C", 0.0, 0.8333, 0.3714], ["C", 0.0, 0.3333, 0.3714], ["H", 0.1667, 0.6667, 0.3476], ["H", 0.3333, 0.0, 0.3476], ["H", 0.1667, 0.1667, 0.3476], ["H", 0.3333, 0.5, 0.3476], ["H", 0.5, 0.8333, 0.3476], ["H", 0.5, 0.3333, 0.3476], ["H", 0.6667, 0.6667, 0.3476], ["H", 0.8333, 0.0, 0.3476], ["H", 0.6667, 0.1667, 0.3476], ["H", 0.8333, 0.5, 0.3476], ["H", 0.0, 0.8333, 0.3476], ["H", 0.0, 0.3333, 0.3476], ["Si", 0.992, 0.4942, 0.9991], ["Si", 0.164, 0.8347, 0.0], ["Si", 0.9988, 0.9994, 0.001], ["Si", 0.1636, 0.3386, 0.9987], ["Si", 0.3291, 0.6649, 0.9984], ["Si", 0.3313, 0.1651, 0.9997], ["Si", 0.4955, 0.4976, 0.0001], ["Si", 0.664, 0.8315, 0.0014], ["Si", 0.4973, 0.0001, 0.0003], ["Si", 0.6616, 0.3297, 0.0001], ["Si", 0.8285, 0.6674, 0.0003], ["Si", 0.8292, 0.1652, 0.0015], ["C", 0.1614, 0.6642, 0.0121], ["C", 0.3311, 0.9995, 0.0144], ["C", 0.1657, 0.1695, 0.0125], ["C", 0.3309, 0.5008, 0.0137], ["C", 0.4964, 0.8322, 0.0135], ["C", 0.4966, 0.3316, 0.0137], ["C", 0.6617, 0.6646, 0.0146], ["C", 0.8317, 0.9988, 0.014], ["C", 0.6634, 0.1651, 0.0149], ["C", 0.829, 0.4988, 0.013], ["C", 0.9976, 0.8327, 0.0145], ["C", 0.9963, 0.332, 0.0143], ["Si", 0.1655, 0.6658, 0.0552], ["Si", 0.3332, 0.0, 0.056], ["Si", 0.1669, 0.1677, 0.0554], ["Si", 0.3328, 0.5004, 0.0556], ["Si", 0.4988, 0.8326, 0.0558], ["Si", 0.4993, 0.3327, 0.0558], ["Si", 0.6654, 0.666, 0.0562], ["Si", 0.8333, 0.9998, 0.0562], ["Si", 0.6658, 0.1663, 0.0563], ["Si", 0.8326, 0.4996, 0.0555], ["Si", 0.9997, 0.8331, 0.0561], ["Si", 0.9996, 0.3333, 0.056], ["C", 0.1667, 0.5, 0.0699], ["C", 0.3333, 0.8333, 0.0699], ["C", 0.1667, 1.0, 0.0699], ["C", 0.3333, 0.3333, 0.0699], ["C", 0.5, 0.6667, 0.0699], ["C", 0.5, 0.1667, 0.0699], ["C", 0.6667, 0.5, 0.0699], ["C", 0.8333, 0.8333, 0.0699], ["C", 0.6667, 1.0, 0.0699], ["C", 0.8333, 0.3333, 0.0699], ["C", 0.0, 0.6667, 0.0699], ["C", 0.0, 0.1667, 0.0699], ["Si", 0.1667, 0.5, 0.112], ["Si", 0.3333, 0.8333, 0.112], ["Si", 0.1667, 1.0, 0.112], ["Si", 0.3333, 0.3333, 0.112], ["Si", 0.5, 0.6667, 0.112], ["Si", 0.5, 0.1667, 0.112], ["Si", 0.6667, 0.5, 0.112], ["Si", 0.8333, 0.8333, 0.112], ["Si", 0.6667, 1.0, 0.112], ["Si", 0.8333, 0.3333, 0.112], ["Si", 0.0, 0.6667, 0.112], ["Si", 0.0, 0.1667, 0.112], ["C", 0.1667, 0.6667, 0.126], ["C", 0.3333, 0.0, 0.126], ["C", 0.1667, 0.1667, 0.126], ["C", 0.3333, 0.5, 0.126], ["C", 0.5, 0.8333, 0.126], ["C", 0.5, 0.3333, 0.126], ["C", 0.6667, 0.6667, 0.126], ["C", 0.8333, 0.0, 0.126], ["C", 0.6667, 0.1667, 0.126], ["C", 0.8333, 0.5, 0.126], ["C", 0.0, 0.8333, 0.126], ["C", 0.0, 0.3333, 0.126], ["Si", 0.1667, 0.6667, 0.168], ["Si", 0.3333, 0.0, 0.168], ["Si", 0.1667, 0.1667, 0.168], ["Si", 0.3333, 0.5, 0.168], ["Si", 0.5, 0.8333, 0.168], ["Si", 0.5, 0.3333, 0.168], ["Si", 0.6667, 0.6667, 0.168], ["Si", 0.8333, 0.0, 0.168], ["Si", 0.6667, 0.1667, 0.168], ["Si", 0.8333, 0.5, 0.168], ["Si", 0.0, 0.8333, 0.168], ["Si", 0.0, 0.3333, 0.168], ["C", 1.0, 0.5, 0.1819], ["C", 0.1667, 0.8333, 0.1819], ["C", 0.0, 0.0, 0.1819], ["C", 0.1667, 0.3333, 0.1819], ["C", 0.3333, 0.6667, 0.1819], ["C", 0.3333, 0.1667, 0.1819], ["C", 0.5, 0.5, 0.1819], ["C", 0.6667, 0.8333, 0.1819], ["C", 0.5, 1.0, 0.1819], ["C", 0.6667, 0.3333, 0.1819], ["C", 0.8333, 0.6667, 0.1819], ["C", 0.8333, 0.1667, 0.1819], ["Si", 1.0, 0.5, 0.224], ["Si", 0.1667, 0.8333, 0.224], ["Si", 0.0, 0.0, 0.224], ["Si", 0.1667, 0.3333, 0.224], ["Si", 0.3333, 0.6667, 0.224], ["Si", 0.3333, 0.1667, 0.224], ["Si", 0.5, 0.5, 0.224], ["Si", 0.6667, 0.8333, 0.224], ["Si", 0.5, 1.0, 0.224], ["Si", 0.6667, 0.3333, 0.224], ["Si", 0.8333, 0.6667, 0.224], ["Si", 0.8333, 0.1667, 0.224], ["C", 0.1667, 0.6667, 0.238], ["C", 0.3333, 0.0, 0.238], ["C", 0.1667, 0.1667, 0.238], ["C", 0.3333, 0.5, 0.238], ["C", 0.5, 0.8333, 0.238], ["C", 0.5, 0.3333, 0.238], ["C", 0.6667, 0.6667, 0.238], ["C", 0.8333, 0.0, 0.238], ["C", 0.6667, 0.1667, 0.238], ["C", 0.8333, 0.5, 0.238], ["C", 0.0, 0.8333, 0.238], ["C", 0.0, 0.3333, 0.238], ["H", 0.1667, 0.6667, 0.2618], ["H", 0.3333, 0.0, 0.2618], ["H", 0.1667, 0.1667, 0.2618], ["H", 0.3333, 0.5, 0.2618], ["H", 0.5, 0.8333, 0.2618], ["H", 0.5, 0.3333, 0.2618], ["H", 0.6667, 0.6667, 0.2618], ["H", 0.8333, 0.0, 0.2618], ["H", 0.6667, 0.1667, 0.2618], ["H", 0.8333, 0.5, 0.2618], ["H", 0.0, 0.8333, 0.2618], ["H", 0.0, 0.3333, 0.2618], ["O", 0.0988, 0.6074, 0.9098], ["Ti", 0.3439, 0.8438, 0.6673], ["Ti", 0.8497, 0.9335, 0.6794], ["Ti", 0.1108, 0.2253, 0.8283], ["N", 0.8857, 0.106, 0.7009], ["O", 0.2797, 0.9547, 0.6949], ["O", 0.1251, 0.8901, 0.806], ["O", 0.9292, 0.4291, 0.7992], ["O", 0.8286, 0.8239, 0.8141], ["O", 0.9883, 0.8194, 0.9196], ["Ti", 0.1538, 0.0169, 0.6706], ["Ti", 0.1755, 0.51, 0.9352], ["Ti", 0.8372, 0.3017, 0.9395], ["O", 0.3329, 0.1517, 0.9625], ["N", 0.007, 0.9217, 0.7008], ["O", 0.163, 0.3659, 0.9631], ["O", 0.2769, 0.2327, 0.8044], ["O", 0.1626, 0.339, 0.6444], ["O", 0.854, 0.6508, 0.6462], ["Hf", 0.0055, 0.3091, 0.672], ["N", 0.3301, 0.6704, 0.9592], ["O", 0.4318, 0.0631, 0.7766], ["O", 0.0913, 0.3005, 0.8606], ["O", 0.8123, 0.3573, 0.8589], ["O", 0.8185, 0.6803, 0.9649], ["Ti", 0.7687, 0.3863, 0.8232], ["O", 0.7733, 0.0127, 0.8579], ["O", 0.5819, 0.0575, 0.7328], ["N", 0.5088, 0.5698, 0.8027], ["N", 0.2078, 0.0321, 0.7465], ["N", 0.4853, 0.9816, 0.6484], ["Ti", 0.3405, 0.4192, 0.7836], ["O", 0.851, 0.3425, 0.696], ["O", 0.4892, 0.4872, 0.964], ["O", 0.507, 0.8602, 0.9042], ["Ti", 0.6714, 0.6119, 0.8297], ["O", 0.4867, 0.3519, 0.906], ["N", 0.1358, 0.2743, 0.751], ["Ti", 0.5428, 0.7126, 0.7743], ["O", 0.1788, 0.8548, 0.646], ["O", 0.9623, 0.2887, 0.9148], ["N", 0.6794, 0.673, 0.753], ["O", 0.2022, 0.2023, 0.6968], ["O", 0.8211, 0.166, 0.965], ["O", 0.3567, 0.0535, 0.9086], ["Ti", 0.2748, 0.3659, 0.7188], ["Ti", 0.7712, 0.1753, 0.7182], ["Hf", 0.6671, 0.3753, 0.8859], ["O", 0.6664, 0.2047, 0.8078], ["O", 0.8055, 0.58, 0.7997], ["Hf", 0.5068, 0.3454, 0.6722], ["O", 0.7019, 0.4961, 0.6954], ["O", 0.9765, 0.4695, 0.9621], ["O", 0.7258, 0.4194, 0.7499], ["O", 0.505, 0.5131, 0.646], ["O", 0.9207, 0.957, 0.761], ["O", 0.9382, 0.1549, 0.8061], ["Ti", 0.3843, 0.0549, 0.7315], ["O", 0.427, 0.3743, 0.7508], ["Ti", 0.4626, 0.4915, 0.9242], ["N", 0.6286, 0.9185, 0.7918], ["Ti", 0.0245, 0.33, 0.7739], ["Ti", 0.0104, 0.8541, 0.8392], ["N", 0.0008, 0.9978, 0.6474], ["Ti", 0.9872, 0.6758, 0.8957], ["O", 0.8822, 0.6795, 0.8577], ["N", 0.4968, 0.9994, 0.9612], ["O", 0.6272, 0.7127, 0.8549], ["O", 0.6628, 0.2203, 0.9133], ["O", 0.9848, 0.4751, 0.6467], ["N", 0.3651, 0.5905, 0.7561], ["Ti", 0.6113, 0.4907, 0.7335], ["Ti", 0.2477, 0.0479, 0.876], ["O", 0.6532, 0.3079, 0.9637], ["Ti", 0.1097, 0.8148, 0.7221], ["Ti", 0.8672, 0.529, 0.6742], ["Ti", 0.7845, 0.7868, 0.9358], ["O", 0.145, 0.1061, 0.9067], ["O", 0.0552, 0.497, 0.7508], ["Ti", 0.4924, 0.148, 0.9396], ["O", 0.6219, 0.4277, 0.8436], ["N", 0.2638, 0.8054, 0.7384], ["Ti", 0.0648, 0.07, 0.7338], ["O", 0.6618, 0.8348, 0.9645], ["O", 0.6654, 0.3487, 0.6465], ["O", 0.0217, 0.6513, 0.6972], ["N", 0.8189, 0.9448, 0.9104], ["O", 0.1411, 0.8536, 0.8701], ["N", 0.6171, 0.6761, 0.9141], ["O", 0.1671, 0.8569, 0.9639], ["Ti", 0.9008, 0.5221, 0.7672], ["O", 0.4085, 0.7381, 0.6975], ["O", 0.1793, 0.454, 0.7023], ["Ti", 0.2537, 0.6329, 0.7296], ["Ti", 0.4982, 0.8346, 0.9436], ["Ti", 0.5225, 0.681, 0.6754], ["Ti", 0.7869, 0.9793, 0.8189], ["Ti", 0.1357, 0.9796, 0.9406], ["O", 0.3545, 0.0924, 0.8412], ["Ti", 0.2934, 0.0652, 0.8019], ["O", 0.3377, 0.1777, 0.6466], ["O", 0.1741, 0.4033, 0.8031], ["O", 0.6841, 0.7744, 0.6968], ["Ti", 0.6232, 0.082, 0.7765], ["O", 0.3473, 0.6806, 0.6454], ["O", 0.8497, 0.17, 0.6446], ["Hf", 0.9802, 0.1295, 0.8898], ["O", 0.0059, 0.9965, 0.9639], ["O", 0.6701, 0.8289, 0.6462], ["N", 0.0605, 0.0434, 0.8511], ["O", 0.297, 0.4878, 0.9112], ["Ti", 0.6545, 0.8421, 0.8864], ["O", 0.9728, 0.7154, 0.7542], ["O", 0.8233, 0.207, 0.7582], ["Ti", 0.856, 0.7746, 0.7728], ["O", 0.8064, 0.534, 0.9088], ["O", 0.4754, 0.2252, 0.7087], ["O", 0.466, 0.4911, 0.7001]]}, "definitions": "The barrier for holes is the channel's valence edge less the insulator's, and that for electrons is the insulator's conduction edge less the channel's. By our own rule, the glass's valence edge passes over one filled level for every 20 anions, which in oxides usually puts it 0.2 to 0.7 eV under the highest, and with nitrogen can put it further. Its conduction edge passes over up to as many empty levels that are spread over fewer than ten atoms.", "run_times": ["r²SCAN and HSE06 on the channel's crystal (8 atoms): 8 s on 16 vCPUs (Intel Xeon).", "melt, quench and vibrations of the glass with PET-MAD, 6 runs (107 atoms): 1,695 to 2,465 s each on 4 vCPUs (AMD EPYC).", "r²SCAN relaxation of the glass in the DFT code, 6 runs (107 atoms): 314 to 590 s each on 16 vCPUs (Intel Xeon).", "levels of the glass in the DFT code, once with HSE06 and twice with dielectric-dependent PBE0, 6 runs (107 atoms): 467 to 957 s each on 16 vCPUs (Intel Xeon).", "melt and quench of the insulator on the channel with PET-MAD, 10 runs (286 atoms): 889 to 2,749 s each on 16 vCPUs (AMD EPYC, Intel Xeon).", "r²SCAN relaxation of the stack in the DFT code, 10 runs (382 atoms): 226 to 854 s each on 16 vCPUs (Intel Xeon)."]}